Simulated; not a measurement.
{"formula": "Sc4Ga3", "space_group": "R-3", "property": "Bader charges", "method": {"name": "r²SCAN, with Bader's analysis of the density", "program": "our DFT code", "known_error": "In our tests on over 100 crystals, our DFT code's and VASP's mean charges of an element differed by 0.01 e in the median, and by about 0.3 e at most, in perchlorates, where our DFT code's match a calculation with all the electrons."}, "notes": ["Sites are numbered by element in the order of the structure's list, and are given only where an element's atoms differ by 0.05 e or more.", "A Bader charge is not an oxidation state: in a salt it's usually smaller, and in an alloy it also counts how the atoms share the space.", "Our own script averages the atoms' charges, and gives any maximum of the density on a bond between two like atoms of a non-metal or metalloid to those atoms.", "Electrons between the atoms, as in an electride, count as an atom's unless the density has a maximum there.", "The remaining notes are on the crystal's structure and ground state.", "r²SCAN can give a metal moments that are too large, or that the real one lacks, and can choose the wrong order."], "values": {"mean_charges_e": {"Sc": 1.32, "Ga": -1.76}, "charges_of_unlike_sites_e": {"Sc1": 1.13, "Sc2": 1.31, "Sc3": 1.35}, "mean_basin_volumes_Å3": {"Sc": 12.8, "Ga": 28.3}}, "structure": {"cell": {"a": 12.64, "c": 5.907}, "sites": [["Sc", "3a", 0, 0, 0], ["Sc", "3b", 0, 0, 0.5], ["Sc", "18f", 0.0526, 0.2521, 0.1791], ["Ga", "18f", 0.0487, 0.2241, 0.7001]], "relaxed_in": "r²SCAN", "starting_structure": "a calculated one from the Alexandria database"}, "ground_state": {"method": "r²SCAN", "program": "our DFT code", "energy_above_hull_meV_per_atom": 76, "magnetic_order": "antiferromagnetic"}, "run_times": {"this_property": ["Our DFT code, r²SCAN single point with Bader charges (28 atoms, 160 k-points, spin-polarised): 92 s on 16 vCPUs (AMD EPYC)."]}}